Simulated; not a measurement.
{"formula": "AgInSe2", "space_group": "I-42d", "property": "the band gap as a Kohn–Sham gap plus an explicit derivative discontinuity", "method": {"name": "the GLLB-SC potential, starting from the crystal as relaxed in r²SCAN+rVV10", "program": "GPAW 26.7.0", "run_in": "GLLB-SC", "in_general": "Kuisma and colleagues' potential (2010) models exact exchange, and jumps when an electron is added. It runs self-consistently on the ground state's structure, in any antiferromagnetic order, without spin–orbit coupling. Against measured gaps (Tran and Blaha's list, 2017), at measured cells, ours err by 0.35 eV without bias for 29 common s–p semiconductors. They average 0.8 eV too high for 19 wide-gap insulators, and 0.9 too low for four copper(I) compounds. GPAW gives the levels and the discontinuity, and our own scripts find the band edges. Any check in JDFTx uses pseudopotentials from an atomic solver of our own, since it can't read GPAW's files."}, "values": {"band_gap_in_GLLB-SC_in_eV": 0.64, "excess_of_the_least_direct_gap_over_the_band_gap_in_GLLB-SC_in_eV": 0}, "structure": {"cell": {"a": 6.124, "c": 11.774}, "sites": [["Ag", "4a", 0, 0, 0], ["In", "4b", 0, 0, 0.5], ["Se", "8d", 0.2556, 0.25, 0.125]], "relaxed_in": "r²SCAN+rVV10", "starting_structure": "a measured one from the Crystallography Open Database"}, "notes_on_the_results": {"notes": ["Band gap in GLLB-SC, by GPAW, on the structure that r²SCAN+rVV10 gave: 0.64 eV, direct, at Γ.", "The Kohn–Sham levels lie 0.44 eV apart, and the derivative discontinuity raises the empty ones by 0.20 eV.", "Band gap in r²SCAN+rVV10 itself, by our DFT code in the ground state: 0.36 eV, direct, at Γ."]}, "run_times": {"this_calculation": ["GPAW, GLLB-SC ground state and band-edge search (8 atoms, 5×5×5 k-mesh): 91 s on 16 vCPUs (Intel Xeon)."]}}